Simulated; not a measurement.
{"formula": "Sr2Pd5Si4", "space_group": "Cmce", "property": "electric field gradients and quadrupole couplings", "method": {"name": "r²SCAN", "program": "our DFT code", "known_error": "In our tests on 74 crystals, 83 quadrupole couplings of various elements lay typically 10% from the measured ones, and within 25% four times in five, though small ones can be far off."}, "notes": ["The gradients are for atoms at rest. Vzz is the tensor's principal value of largest size. A coupling is the size of eQVzz/h, for the isotope's tabulated quadrupole moment Q (Stone, IAEA, INDC(NDS)-0833, 2021). A site's number counts its element's sites in the structure's order."], "caution": "Some of these results are doubtful; see the notes after them.", "structure": {"cell": {"a": 10.421, "b": 13.958, "c": 5.715}, "sites": [["Sr", "8f", 0, 0.1417, 0.4669], ["Pd", "4a", 0, 0, 0], ["Pd", "8e", 0.25, 0.0248, 0.25], ["Pd", "8e", 0.25, 0.2283, 0.25], ["Si", "16g", 0.1728, 0.1241, 0.9362]], "relaxed_in": "r²SCAN", "starting_structure": "a guess, made by putting other elements into another crystal's structure, and relaxing or resizing it with learned potentials"}, "values": {"sites": {"Sr": {"Vzz_1e21_V_per_m2": 5.96, "asymmetry": 0.86, "isotope": "87Sr", "quadrupole_coupling_size_MHz": 44.0, "highest_NQR_line_MHz": 6.87}, "Pd1": {"Vzz_1e21_V_per_m2": 3.49, "asymmetry": 0.31, "Vzz_axis": "at 74° to its shortest bond (to Si)", "isotope": "105Pd", "quadrupole_coupling_size_MHz": 55.7, "highest_NQR_line_MHz": 16.4}, "Pd2": {"Vzz_1e21_V_per_m2": -5.02, "asymmetry": 0.58, "Vzz_axis": "along b", "isotope": "105Pd", "quadrupole_coupling_size_MHz": 80.1, "highest_NQR_line_MHz": 22.7}, "Pd3": {"Vzz_1e21_V_per_m2": 7.31, "asymmetry": 0.9, "Vzz_axis": "along a", "isotope": "105Pd", "quadrupole_coupling_size_MHz": 117, "highest_NQR_line_MHz": 31.4}, "Si": {"Vzz_1e21_V_per_m2": 3.32, "asymmetry": 0.4}}}, "ground_state": {"method": "r²SCAN", "program": "our DFT code", "energy_above_hull_meV_per_atom": 0, "magnetic_order": "none"}, "notes_on_the_results": {"notes": ["By Löwdin's projections, Pd1's d orbitals hold 9.33 electrons, and dxy + dx²−y² − (dxz + dyz)/2 − dz² is −0.16, with z along the axis of Vzz; Pd2's d orbitals hold 9.27 electrons, and dxy + dx²−y² − (dxz + dyz)/2 − dz² is +0.12, with z along the axis of Vzz; Pd3's d orbitals hold 9.28 electrons, and dxy + dx²−y² − (dxz + dyz)/2 − dz² is −0.14, with z along the axis of Vzz. These counts move charge from anions to cations, so they compare only between sites with like neighbours, and to about 0.03 electron. A positive imbalance makes Vzz more positive, but uneven p orbitals, which aren't counted, often outweigh it.", "The gradient at Pd1, Pd2 and Pd3 is what is left of large parts that cancel. In our repeats of gradients over 0.3 × 10²¹ V/m² that passed our other checks, our DFT code's and VASP's sizes differed by over a quarter at 3 of 36 sites of Pd and 12 of 55 of Pt.", "At Sr and Si, a coarser mesh of k-points may change the gradient by up to a quarter, or by 0.04 × 10²¹ V/m² where it is small.", "Where the asymmetry is near 1, Vzz's sign and axis say little."]}, "run_times": {"this_property": ["Our DFT code, r²SCAN single point with electric field gradients, 2 runs (22 atoms): 27 s (224 k-points) and 31 s (432 k-points) on 16 vCPUs.", "Our DFT code, r²SCAN single point (22 atoms, 224 k-points): 30 s on 16 vCPUs (AMD EPYC).", "Together these used 23 vCPU-minutes."]}}